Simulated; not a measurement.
{"fragment": "HCl", "formula": "HCl", "covered_by": "Cl*, 15 in the cell, or 11.0 a nm²", "face": "γ-TiAl(110)", "about": "Part of a network of reactions for the thermal atomic layer deposition of TiAl on itself. The slab was cut from the crystal at rev-vdW-DF2's lattice (a = 2.808, c = 4.064 Å), and is 8.4 Å thick, with its lowest 57% of atoms held and Al outermost. Its indices are those of the usual four-atom cell, whose a is √2 times that one. In rev-vdW-DF2 it had the lowest surface energy, by only 1 to 3%, of 8 endings of 5 low-index faces that aren't polar, each in its smallest cell, at chemical potentials midway between those of the film's equilibria with its two neighbouring solids. In rev-vdW-DF2's tests of this slab with Cl, CO and an adatom, a finer k-mesh than the energies' moved an energy of adsorption by up to 0.02 eV (1.3%), a wider cell (where the site was the same) by 0.02 eV (1.4%), and more held layers by 0.09 eV (6.0%), where the percentages are of those energies' mean size. The film is taken to be this form of the crystal, though it may grow in another, or be amorphous. The clean slab has no moment in rev-vdW-DF2, but r²SCAN+rVV10 has a magnetic state that is 5 meV an atom lower, which isn't used.", "method": "Plane-wave PAW DFT in our DFT code. rev-vdW-DF2 made the structures and vibrations, from starts that learned potentials proposed, and r²SCAN+rVV10, optB88-vdW and RPBE are single points on those structures. optB88-vdW is close kin to rev-vdW-DF2, so their agreement shows little. RPBE has no dispersion, so it binds large fragments too weakly, to the slab and to each other. A star marks what is adsorbed. Energies are electronic, with no zero-point energy unless they say so. PET-MAD ran with D3 dispersion. The slab is Al48Ti36, with its lowest 48 atoms held, in a cell of 1.37 nm² by 27.5 Å, with a dipole correction. Its k-mesh is 2×2 shifted for structures and 3×3 for energies, which are extrapolated from a Gaussian smearing of 0.2 eV. Each energy had a search for lower electronic states. rev-vdW-DF2's also tested for a magnet, and the other methods have spin only where it found one. In a bond or a structure the slab's atoms are marked (s) and the layer's (l), and z is from the slab's highest atom under the layer alone. Atoms count as bonded within 1.22 times the sum of their covalent radii plus 0.1 Å, and hollows of different stacking aren't told apart. Wavenumbers are with the slab held still, so by the reduced mass the stretch of a bond to one of its atoms is too low, by up to about half where that atom is much the lighter. The layer is held still too, so the stretch of a heavy atom's bond to one of its light atoms can be several times too low. The layer's copies are spectators, and whatever the equation names is added to them. Every structure has that same count, which stay whole on the slab but are arranged anew, and its energy is taken against the layer alone, as its own search arranged it, which needn't be the lowest way. What is added can squeeze the spectators into the rest of a small cell, which can cost more than on a wide face at this coverage. Only a metal atom that is added, bare or in a complex, may bond to spectators, and not if one of its ligands is their like. Any other bond to one counts as another species, and so as another step. Whether such a layer would form, or last at a process's temperature, isn't tested here.", "the_layer_alone_in_rev-vdW-DF2": {"copies_by_their_bonds": {"Cl to 2 Al": 5, "Cl to 1 Al": 4, "Cl to 2 Al and 1 Ti": 3, "Cl to 2 Al and 2 Ti": 3}, "it_rebuilds_the_face": "It moves atoms of the slab by up to about 1.5 Å."}, "known_errors": ["Against 9 binding energies of H, O and small molecules on Ru, Rh and Ir, derived from measurements, the mean absolute error was 0.33 eV (29% of the mean size) in rev-vdW-DF2, 0.49 (43%) in r²SCAN+rVV10, 0.33 (29%) in optB88-vdW and 0.29 (25%) in RPBE. In rev-vdW-DF2, all of them were too strong. RPBE's error is mostly that of NH₃ and two alkanes, which it binds too weakly or not at all. In rev-vdW-DF2, 7 differences between them of over 0.2 eV (0.61 on average) were 25% off, and 100% had the right sign. So rev-vdW-DF2 missed our pass mark (0.2 eV and 25%, with differences under 50% off and 85% right in sign). Trends between faces are barely tested. No measured case had a halogen, a precursor or a large ligand, or was on Mo or a compound.", "That check is of clean faces. Among spectators only two values were checked, water's binding among O on Ru and CO's barrier to burning among O on Rh (with 0.44 of a layer, against the measured 0.5), and the mean absolute error was 0.18 eV (20% of the mean size) in rev-vdW-DF2, 0.33 (37%) in r²SCAN+rVV10, 0.18 (21%) in optB88-vdW and 0.27 (30%) in RPBE. These are too few for a pass.", "A lower arrangement may exist. A fragment that is no step's reactant has seldom had such a start.", "Of 161 random states and tops on covered faces, a search twice as long from another seed found one lower by over 0.1 eV for 29 (18%), by 1.12 eV at most, and only a higher one for 25. It found one for 1 of the 2 that had none.", "In 14 random cases with no spin in the narrower cells, VASP's r²SCAN+rVV10 gave the saddles' heights over their two ends within 0.008 eV of this program's on average (1.0% of their mean size), and 0.04 eV at worst."], "search": "The learned potential PET-MAD relaxed 124 starts, and then 64 changes to the lowest. Some were set aside, as one of the slab's atoms left its site (36 starts); it bonded to a spectator (14 starts); it broke up (8 starts); a spectator rose out of contact with the slab (1 start). Another learned potential relaxed the lowest again. DFT relaxed 2 of the proposed structures.", "reaction": "HCl(g) → HCl*", "its_energy_eV": {"covered": {"rev-vdW-DF2": -0.18, "r²SCAN+rVV10": -0.19, "optB88-vdW": -0.22, "RPBE": 0.02, "range": "0.24 eV, 157% of their mean size (0.04 eV without RPBE)", "signs": "too near zero to tell"}, "clean": {"rev-vdW-DF2": -0.25, "r²SCAN+rVV10": -0.24, "optB88-vdW": -0.27, "RPBE": -0.03}}, "rise_from_the_clean_face_eV": {"rev-vdW-DF2": 0.07, "r²SCAN+rVV10": 0.05, "optB88-vdW": 0.06, "RPBE": 0.05, "range": "0.02 eV, of values near zero (0.02 eV without RPBE)", "signs": "agree"}, "in_rev-vdW-DF2": {"bonded": "it lies clear of the slab", "bonded_on_the_clean_face": "no bond to the slab", "bonds_to_the_slab_Å": "none, and the nearest contact is 4.23 Å", "own_bonds_Å": {"Cl1–H2": 1.3}, "bader_charge_e": -0.01, "bader_charges_e": {"Cl1": -0.3, "H2": 0.29}, "work_function_eV": {"the_layer_alone": 5.41, "with_it": 5.65}, "wavenumbers_cm-1": "25 34 56 237 246 2750", "to_the_nearest_spectators_Å": ["H2–Cl(l) 2.49", "Cl1–Cl(l) 3.74", "Cl1–Cl(l) 3.78"], "structure_Å": "Cl1 0.00 0.00 4.56; H2 0.96 0.22 3.71; Cl(l) 2.89 0.48 2.16; Cl(l) -0.18 1.96 1.38; Cl(l) 0.24 -1.87 1.29"}, "doubts": ["Some of these results are doubtful; see the notes after them."], "notes_on_the_results": {"doubts": ["HCl*, with the layer, moves an atom of the slab by about 2.02 Å, so it doesn't simply lie on the face as that was cut.", "The layer itself may not last. In rev-vdW-DF2 a structure of it in which one of the slab's atoms left its site lay 3.26 eV lower, and was set aside."]}, "run_times": ["a search for a fragment's layers with the learned potential PET-MAD (108 atoms): 5,760 s on 16 vCPUs (AMD EPYC).", "anneals by molecular dynamics, and relaxations with a learned potential, and not DFT (99 atoms): 120 s on one shared H100.", "relaxations with a learned potential, and not DFT, 2 runs (99 to 101 atoms): 1 to 4 s each on one shared H100.", "rev-vdW-DF2 relaxation of a slab in our DFT code, 10 runs (99 to 101 atoms): 113 to 425 s each on 16 vCPUs (AMD EPYC, Intel Xeon).", "rev-vdW-DF2 single point on a slab in our DFT code, with a search for lower electronic states, 6 runs (99 to 101 atoms): 25 to 678 s each on 16 vCPUs (AMD EPYC, Intel Xeon).", "a search for a fragment's poses with the learned potential PET-MAD (86 atoms): 251 s on 16 vCPUs (Intel Xeon).", "a search for a fragment's poses among spectators with the learned potential PET-MAD (101 atoms): 1,586 s on 16 vCPUs (AMD EPYC).", "r²SCAN+rVV10 single point on a slab in our DFT code, with a search for lower electronic states, 3 runs (99 to 101 atoms): 166 to 548 s each on 16 vCPUs (AMD EPYC, Intel Xeon).", "optB88-vdW single point on a slab in our DFT code, with a search for lower electronic states, 3 runs (99 to 101 atoms): 68 to 113 s each on 16 vCPUs (Intel Xeon).", "RPBE single point on a slab in our DFT code, with a search for lower electronic states, 3 runs (99 to 101 atoms): 48 to 98 s each on 16 vCPUs (AMD EPYC, Intel Xeon).", "rev-vdW-DF2 force constants of an adsorbate by finite differences in our DFT code (101 atoms): 444 s on 16 vCPUs (Intel Xeon)."]}